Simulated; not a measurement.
{"formula": "ZrW2O8", "space_group": "Pmn2_1", "property": "electric field gradients and quadrupole couplings", "method": {"name": "r²SCAN", "program": "dft", "known_error": "In our tests on 74 crystals, 83 quadrupole couplings of various elements lay typically 10% from the measured ones, and within 25% four times in five, though small ones can be far off."}, "notes": ["The gradients are for atoms at rest. Vzz is the tensor's principal value of largest size. A coupling is the size of eQVzz/h, for the isotope's tabulated quadrupole moment Q (Stone, IAEA, INDC(NDS)-0833, 2021). A site's number counts its element's sites in the structure's order.", "Spin–orbit coupling is left out, which can move the gradients at and beside W. In our tests it moved some heavy elements' by next to nothing, and Bi's in Bi₂Se₃ by over half.", "We haven't compared a gradient at W1 and W2 with measurement, so the known error doesn't cover it.", "The remaining notes are on the crystal's structure and ground state.", "In a wide-gap oxide of Ti, V, Nb, Ta, Mo or W, the gap in r²SCAN is typically 0 to 15% below the measured edge of absorption, by our tests."], "caution": "Some of these results are doubtful; see the notes after them.", "structure": {"cell": {"a": 5.931, "b": 7.301, "c": 9.2}, "sites": [["Zr", "2a", 0, 0.2382, 0], ["W", "2a", 0, 0.0837, 0.4043], ["W", "2a", 0, 0.5363, 0.67], ["O", "2a", 0, 0.1288, 0.2139], ["O", "2a", 0, 0.2867, 0.5027], ["O", "2a", 0, 0.3404, 0.7933], ["O", "2a", 0, 0.7151, 0.7906], ["O", "4b", 0.2433, 0.4191, 0.0697], ["O", "4b", 0.2427, 0.9506, 0.4508]], "relaxed_in": "r²SCAN", "starting_structure": "a guess, made by putting other elements into another crystal's structure, and relaxing or resizing it with learned potentials"}, "values": {"sites": {"Zr": {"Vzz_1e21_V_per_m2": 1.22, "asymmetry": 0.11, "isotope": "91Zr", "quadrupole_coupling_size_MHz": 5.21, "highest_NQR_line_MHz": 1.56}, "W1": {"Vzz_1e21_V_per_m2": 6.22, "asymmetry": 0.56}, "W2": {"Vzz_1e21_V_per_m2": 10.1, "asymmetry": 0.78}, "O1": {"Vzz_1e21_V_per_m2": 3.09, "asymmetry": 0.4, "Vzz_axis": "towards a neighbouring W", "isotope": "17O", "quadrupole_coupling_size_MHz": 1.92, "highest_NQR_line_MHz": 0.558}, "O2": {"Vzz_1e21_V_per_m2": 2.25, "asymmetry": 0.05, "Vzz_axis": "towards a neighbouring W", "isotope": "17O", "quadrupole_coupling_size_MHz": 1.39, "highest_NQR_line_MHz": 0.418}, "O3": {"Vzz_1e21_V_per_m2": 3.56, "asymmetry": 0.89, "Vzz_axis": "towards a neighbouring W", "isotope": "17O", "quadrupole_coupling_size_MHz": 2.2, "highest_NQR_line_MHz": 0.594}, "O4": {"Vzz_1e21_V_per_m2": -2.48, "asymmetry": 0.18, "Vzz_axis": "towards a neighbouring W", "isotope": "17O", "quadrupole_coupling_size_MHz": 1.54, "highest_NQR_line_MHz": 0.458}, "O5": {"Vzz_1e21_V_per_m2": 3.47, "asymmetry": 0.86, "Vzz_axis": "towards a neighbouring W", "isotope": "17O", "quadrupole_coupling_size_MHz": 2.15, "highest_NQR_line_MHz": 0.582}, "O6": {"Vzz_1e21_V_per_m2": 3.22, "asymmetry": 0.34, "Vzz_axis": "towards a neighbouring W", "isotope": "17O", "quadrupole_coupling_size_MHz": 1.99, "highest_NQR_line_MHz": 0.585}}}, "ground_state": {"method": "r²SCAN", "program": "dft", "energy_above_hull_meV_per_atom": 46, "magnetic_order": "none"}, "notes_on_the_results": {"notes": ["By Löwdin's projections, O3's p orbital along the axis of Vzz holds 1.56 electrons, and the two across it 1.68 each on average; O5's p orbital along the axis of Vzz holds 1.55 electrons, and the two across it 1.68 each on average; O6's p orbital along the axis of Vzz holds 1.56 electrons, and the two across it 1.68 each on average. These counts move charge from anions to cations, so they compare only between sites with like neighbours, and to about 0.03 electron. In our tests an imbalance of under 0.2 electron followed the gradient poorly.", "Where the asymmetry is near 1, Vzz's sign and axis say little."]}, "run_times": {"this_property": ["r²SCAN single point with electric field gradients (22 atoms, 96 k-points): 74 s on 4 vCPUs (AMD EPYC).", "r²SCAN single point (22 atoms, 96 k-points): 72 s on 4 vCPUs (AMD EPYC).", "Together these used 9.7 vCPU-minutes."]}}